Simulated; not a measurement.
{"formula": "La2AlCrS6", "space_group": "P2_1/c", "property": "a calculation that gave no result", "of": {"calculation": "magnetocrystalline anisotropy", "settings": {"functional": "r2SCAN", "self-consistent": false}}, "method": {"name": "magnetocrystalline anisotropy, for the crystal as relaxed in r²SCAN", "program": "dft"}, "notes": ["The remaining notes are on the crystal's structure and ground state.", "r²SCAN can choose the wrong magnetic order, or give one to a crystal that really has none."], "caution": "The crystal's structure or ground state is in some doubt; see the notes after the results.", "structure": {"cell": {"a": 6.442, "b": 6.902, "c": 11.28, "beta": 124.65}, "sites": [["La", "4e", 0.2783, 0.0907, 0.749], ["Al", "2a", 0, 0, 0], ["Cr", "2d", 0.5, 0, 0.5], ["S", "4e", 0.1532, 0.0107, 0.2489], ["S", "4e", 0.2369, 0.6937, 0.046], ["S", "4e", 0.3563, 0.1927, 0.046]], "relaxed_in": "r²SCAN", "starting_structure": "a calculated one from the Alexandria database"}, "ground_state": {"method": "r²SCAN", "program": "dft", "energy_above_hull_meV_per_atom": 51, "magnetic_order": "ferromagnetic"}, "notes_on_the_results": {"notes": ["The anisotropy is not settled, since second variation comes out unstable, and self-consistent runs alone aren't made for an order of so low a symmetry. The finest k-mesh has 24 points, with a smearing of 0.05 eV. An unstable response may be the method's fault, or the calculated collinear order may be no minimum.", "The remaining notes are on the crystal's structure and ground state.", "Without a U, the gap in r²SCAN of a compound with moments on an open d shell can be several times too narrow."]}, "run_times": {"this_calculation": ["r²SCAN single point with force-theorem magnetic anisotropy, stopped by an error, 3 runs (20 atoms, 24 k-points, spin-polarised): 36 to 85 s each on 16 vCPUs (AMD EPYC), summing to 2.8 min.", "r²SCAN single point (20 atoms, 24 k-points, spin-polarised): 66 s on 4 vCPUs (AMD EPYC).", "pymatgen, Ewald sums of magnetic dipoles: 1 s on 4 vCPUs (AMD EPYC).", "Together these used 49 vCPU-minutes."]}}